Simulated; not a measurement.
{"formula": "Zr3Ti2Al3", "space_group": "P6_3/mcm", "property": "Bader charges", "method": {"name": "r²SCAN, with Bader's analysis of the density", "program": "our DFT code", "known_error": "In our tests on over 100 crystals, our DFT code's and VASP's mean charges of an element differed by 0.01 e in the median, and by about 0.3 e at most, in perchlorates, where our DFT code's match a calculation with all the electrons."}, "notes": ["A Bader charge is not an oxidation state: in a salt it's usually smaller, and in an alloy it also counts how the atoms share the space.", "Our own script averages the atoms' charges, and gives any maximum of the density on a bond between two like atoms of a non-metal or metalloid to those atoms.", "Electrons between the atoms, as in an electride, count as an atom's unless the density has a maximum there.", "The remaining notes are on the crystal's structure and ground state.", "r²SCAN can give a metal moments that are too large, or that the real one lacks, and can choose the wrong order."], "structure": {"cell": {"a": 8.091, "c": 5.424}, "sites": [["Zr", "6g", 0.2395, 0, 0.25], ["Ti", "4d", "1/3", "2/3", 0], ["Al", "6g", 0.595, 0, 0.25]], "relaxed_in": "r²SCAN", "starting_structure": "a calculated one, made by putting other elements into a structure from the Materials Project or the Crystallography Open Database and relaxing it with the learned potential PET-OMat"}, "values": {"mean_charges_e": {"Zr": 0.89, "Ti": 0.83, "Al": -1.45}, "mean_basin_volumes_Å3": {"Zr": 18.9, "Ti": 13.4, "Al": 23.4}}, "ground_state": {"method": "r²SCAN", "program": "our DFT code", "energy_above_hull_meV_per_atom": 30, "magnetic_order": "antiferromagnetic"}, "run_times": {"this_property": ["Our DFT code, r²SCAN single point with Bader charges (32 atoms, 162 k-points, spin-polarised): 1.9 min on 16 vCPUs (AMD EPYC)."]}}